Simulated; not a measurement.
{"formula": "SrV2O6", "space_group": "C2/m", "property": "point defect", "of": {"defect": "interstitial Sr"}, "method": {"name": "HSE06 supercell at one k-point, with the atoms held where r²SCAN left them after a search in PBEsol, and corrected for its size", "program": "VASP 6.6.1, with our DFT code for the band gap and the permittivities, and pydefect 0.10.1 for the correction"}, "notes": ["Charges from +2 to 0 were calculated, in a supercell of 72 atoms whose images lie 9.8 Å apart. There, at one mean-value k-point, away from Γ, VASP relaxed six defect structures with PBEsol, and then, with r²SCAN, the best at each charge that the defect held. A relaxation stops, often at its first step in the second functional, once it is predicted to gain under 4 meV more in the first or 8 meV in the second, and that gain is counted. One that runs out of steps may have up to 50 meV left. The size correction (after Kumagai and Oba) uses a static permittivity of 9 to 32 by axis.", "Only its likeliest places were calculated, so a lower one may have been missed. Only the nearest neighbours are listed, so longer bonds may be left out.", "In such a compound of V, HSE06's gap may be too wide as well as too narrow, and the levels' depths err with it.", "The remaining notes are on the crystal's structure and ground state.", "In our tests on thirteen oxides of pentavalent V, the gap in r²SCAN was from 13% narrower than the measured one to 30% wider, and more often wider."], "caution": "Some of these results are doubtful; see the notes after them.", "values": {"host_band_gap_eV": 4.0, "stable_charges": [2, 1, 0], "further_charges_may_be_stable": true, "transition_levels": [{"charges": "+2/+1", "above_valence_band_eV": 2.76, "below_conduction_band_eV": 1.24}, {"charges": "+1/0", "above_valence_band_eV": null, "below_conduction_band_eV": null}]}, "structure": {"cell": {"a": 9.298, "b": 3.635, "c": 7.397, "beta": 109.35}, "sites": [["Sr", "2a", 0, 0, 0], ["V", "4i", 0.1858, 0, 0.6307], ["O", "4i", 0.0244, 0, 0.6794], ["O", "4i", 0.3019, 0, 0.4355], ["O", "4i", 0.3184, 0, 0.8488]], "relaxed_in": "r²SCAN", "starting_structure": "a calculated one from the Alexandria database"}, "ground_state": {"method": "r²SCAN", "program": "our DFT code", "energy_above_hull_meV_per_atom": 33, "magnetic_order": "none"}, "notes_on_the_results": {"notes": ["The perfect crystal gains by a distortion that a defect or a carrier set off in another calculation, so it is probably unstable at 0 K, and these numbers are for the undistorted form.", "VASP then ran HSE06 on two of the defect's structures and on the perfect cell, with the atoms held. Those are the states that were stable in r²SCAN or might become so, and the hybrid hasn't tested any other charge. The valence-band top is the perfect cell's highest level, moved by r²SCAN's step from its k-point to the true top, and the gap of 4.0 eV is HSE06's by our DFT code.", "As the Fermi level rises through the gap, the defect's charge goes from +2 to +1, then 0. (+2/+1) lies 2.76 eV above the valence-band top and 1.24 eV below the conduction-band bottom. (+1/0) isn't settled: at a charge of 0, a further electron may well be held like the one before it, but this method can't show by how much. It isn't known whether the defect can turn negative.", "Counting from the valence-band top, the study from r²SCAN's energies, in the same gap, has (+2/+1) at 3.05 eV; (+1/0) not settled. That study's energy at a charge of +1 isn't plain r²SCAN's, whose self-interaction tends to spread a carrier. The trapped electron's energy is taken from its orbital, as calculated in the same structure without that carrier.", "At a charge of +2, it has 7 O at 2.32 to 2.74 Å, and 3 Sr atoms have moved 0.6 to 0.7 Å away from it. At a charge of +1, with one unpaired electron and 83% of the atoms' spin on one V, it has 7 O at 2.29 to 2.74 Å, and 3 Sr atoms have moved 0.6 to 0.7 Å away from it.", "At a charge of +1, HSE06 leaves a force of 1.2 eV/Å, net of any in the perfect cell, on an atom, so that state might gain up to some tenths of an eV by relaxing. With self-interaction taken out, the study in r²SCAN traps an electron 0.95 eV from the conduction-band bottom, at a charge of +1. Methods can differ by half an eV or more on such a carrier, even on one structure.", "The remaining notes are on the crystal's structure and ground state.", "The crystal lies 33 meV per atom above another structure of this formula, a measured one (COD 1540209) in space group Pnma."], "on_the_method": {"known_error": "This sort of defect wasn't checked systematically, but donors' levels deeper than 0.1 eV were 0.3 eV from measured ones on average, and anion vacancies' 0.5 eV."}}, "run_times": {"this_property": ["Our DFT code, r²SCAN single point (9 atoms, 100 k-points): 10 s on 4 vCPUs (Intel Xeon).", "Our DFT code, HSE06 single point with band energies (9 atoms, 100 k-points, bands at 2 k-points): 44 s on 16 vCPUs (AMD EPYC).", "Our DFT code, r²SCAN single point with band energies (9 atoms, 192 k-points, bands at 4 k-points): 12 s on 4 vCPUs (Intel Xeon).", "Our DFT code, r²SCAN DFPT Γ-point phonons, permittivity and Born charges with their ground state (9 atoms, 120 k-points, further k-points of its own for the field's response): 17 s on 16 vCPUs (AMD EPYC).", "pydefect, finite-size charge corrections, 14 runs: 2 to 4 s each on 4 vCPUs, summing to 37 s.", "Its runs, timed or not, include those on the perfect crystal, and the semilocal search for the defect's structures."]}}